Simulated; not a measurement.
{"step": "AlH(CH3)2* → AlH(CH3)* + CH3*", "face": "RuAl(110)", "about": "Part of a network of reactions for the thermal atomic layer deposition of RuAl on itself. The slab was cut from the crystal at rev-vdW-DF2's lattice (a = 2.993 Å), and is 6.3 Å thick, with its lowest 50% of atoms held and Al and Ru outermost. In rev-vdW-DF2 its surface energy is 42% above that of the lowest face that was tried, (100), at chemical potentials midway between those of the film's equilibria with its two neighbouring solids. In rev-vdW-DF2's tests of this slab with Cl, CO and an adatom, a finer k-mesh than the energies' moved an energy of adsorption by up to 0.007 eV (0.4%), a wider cell (where the site was the same) by 0.01 eV (0.6%), and more held layers by 0.05 eV (2.7%), where the percentages are of those energies' mean size. The clean slab has no moment in rev-vdW-DF2, but r²SCAN+rVV10 has a magnetic state that is 1 meV an atom lower, which isn't used.", "method": "Plane-wave PAW DFT in our DFT code. rev-vdW-DF2 made the structures and vibrations, from starts that learned potentials proposed, and r²SCAN+rVV10, optB88-vdW and RPBE are single points on those structures. optB88-vdW is close kin to rev-vdW-DF2, so their agreement shows little, and RPBE has no dispersion, so it binds large fragments too weakly. A star marks what is adsorbed. Each fragment is alone in its cell on a clean face, where a film that grows is crowded and rough. Energies are electronic, with no zero-point energy unless they say so. The slab is Al32Ru32, with its lowest 32 atoms held, in a cell of 1.01 nm² by 25 Å, with a dipole correction. Its k-mesh is 2×2 shifted for structures and 3×3 for energies, which are extrapolated from a Gaussian smearing of 0.2 eV. Each energy had a search for lower electronic states. rev-vdW-DF2's also tested for a magnet, and the other methods have spin only where it found one. Wavenumbers are with the slab held still, so by the reduced mass the stretch of a bond to one of its atoms is too low, by up to about half where that atom is much the lighter. Reactants and products are each at their lowest found, and apart, from runs that aren't among those timed here. For a metal complex that any cycle doses, a whole silane, H2, O2, O3 and N2O, that is only among the forms in which it lands from the gas. Free molecules and solids were relaxed in rev-vdW-DF2 too, in cells and meshes of their own, and each method has one cutoff for them and the slab. Atoms count as bonded within 1.22 times the sum of their covalent radii plus 0.1 Å, and hollows of different stacking aren't told apart.", "search": "The learned potential PET-MAD began 18 scans and 40 guesses with the bonds half made, and refined the lowest, which it also tried at 24 other places. Another learned potential climbed from 32 copies of the lowest tops. DFT tried 3 of the lowest paths, and a lower one may exist. Moves between sites and conformers are taken to be faster than the step. One calculator jumped between all these structures, which is the likely cause of any warning on its trajectory's energy.", "known_errors": ["Against 15 barriers of small molecules on Ru, Rh, Ir and NiAl, derived from measurements (three are those of functionals that match molecular beams, one of them RPBE), the mean absolute error was 0.41 eV (46% of the mean size) in rev-vdW-DF2, 0.50 (55%) in r²SCAN+rVV10, 0.35 (39%) in optB88-vdW and 0.16 (18%) in RPBE. On average rev-vdW-DF2 put the 7 from the gas 0.56 eV (77%) too low, the 5 splittings on the surface 0.29 eV (31%) too low and the 3 recombinations 0.28 eV (22%) too high. In rev-vdW-DF2, 29 differences between them of over 0.2 eV (0.87 on average) were 58% off, and 86% had the right sign. So rev-vdW-DF2 missed our pass mark (0.2 eV and 25%, with differences under 50% off and 85% right in sign). RPBE met it. Trends between faces are barely tested. No measured case had a halogen, a precursor or a large ligand, or was on Mo or a silicide.", "In all 26 whole reactions that were checked against tabulated enthalpies (of metal halides, carbonyls and RuO₄), all four methods put the way from the gaseous precursor to the film too far uphill, by a mean 1.6 to 1.9 eV a molecule (47% to 57% of the mean size). Their spread doesn't show this error, and how it's shared among the steps is unknown.", "A random 162 steps were searched again on PET-MAD alone, about three times as hard and from another seed. In rev-vdW-DF2 its top was over 0.1 eV lower (about 14% of a typical barrier) in 24, and that much higher in 11. Only 10 of the lower ones were converged saddles that lead to the products, and those were at most 0.5 eV lower.", "As a test of the program alone, VASP made r²SCAN+rVV10 single points on the same structures for 1099 steps of smaller fragments without spin. Its barriers differed from our DFT code's by a mean 0.004 eV (0.6% of their mean size), and by at most 0.03."], "outcome": "The top is a saddle that was converged on DFT's forces, with a negative curvature along its mode. DFT relaxations from its two sides gave the structures before and after it. Those could stop at 0.05 eV/Å, so either may be a shelf and no true minimum. The saddle's mode hardly changes the reacting Al–C distance, so it's mainly another motion, such as a turn, a slide or an approach to the slab.", "top_above_the_reactants_eV": {"rev-vdW-DF2": 0.06, "r²SCAN+rVV10": 0.07, "optB88-vdW": 0.07, "RPBE": 0.07, "range": "0.01 eV, of values near zero (0.01 eV without RPBE)"}, "top_above_the_free_molecule_eV": {"rev-vdW-DF2": -2.75, "r²SCAN+rVV10": -3.13, "optB88-vdW": -2.61, "RPBE": -1.9, "range": "1.23 eV, 47% of their mean size (0.52 eV without RPBE)", "signs": "agree"}, "reaction_energy_eV": {"rev-vdW-DF2": -0.41, "r²SCAN+rVV10": -0.47, "optB88-vdW": -0.32, "RPBE": -0.29, "range": "0.18 eV, 48% of their mean size (0.15 eV without RPBE)", "signs": "agree"}, "rates": {"about": "By transition-state theory, at kT/h over the highest in free energy of the top and the two sides, with no tunnelling, diffusion or count of equivalent paths. Where two fragments meet, a constant is per site, and is to be multiplied by both coverages. The adsorbate's atoms vibrate harmonically on a rigid slab, with imaginary modes and those under 50 cm⁻¹ raised to that, which understates the entropy of what is loosely bound.", "°C": [200, 300, 400], "forward": {"rev-vdW-DF2_zero_point_change_to_the_top_eV": -0.02, "rev-vdW-DF2_prefactor_over_the_top_at_300_°C_per_s": "4.2e+12", "log10_rate_constant_per_s": {"rev-vdW-DF2": [12.1, 12.2, 12.3], "r²SCAN+rVV10": [12.0, 12.2, 12.2], "optB88-vdW": [12.0, 12.1, 12.2], "RPBE": [12.0, 12.1, 12.2], "range": [0.1, 0.1, 0.1], "range_without_RPBE": [0.1, 0.1, 0.1]}}, "backward": {"rev-vdW-DF2_zero_point_change_to_the_top_eV": 0.04, "rev-vdW-DF2_prefactor_over_the_top_at_300_°C_per_s": "6.7e+12", "log10_rate_constant_per_s": {"rev-vdW-DF2": [7.4, 8.3, 9.0], "r²SCAN+rVV10": [6.7, 7.8, 8.5], "optB88-vdW": [8.2, 9.0, 9.6], "RPBE": [8.5, 9.3, 9.8], "range": [1.8, 1.5, 1.3], "range_without_RPBE": [1.5, 1.2, 1.1]}}, "from_the_gas": {"about": "Of an ideal gas that is trapped at every collision, and then either leaves or takes this step, on 15 sites a nm².", "collisions_per_site_and_s_at_10_Pa": [11000.0, 9600.0, 8900.0], "log10_chance_per_collision": {"rev-vdW-DF2": [0.0, 0.0, 0.0], "r²SCAN+rVV10": [0.0, 0.0, 0.0], "optB88-vdW": [0.0, 0.0, 0.0], "RPBE": [0.0, 0.0, 0.0], "range": [0.0, 0.0, 0.0], "range_without_RPBE": [0.0, 0.0, 0.0]}}}, "in_rev-vdW-DF2": {"apart": {"AlH(CH3)2*": "Al to 1 Al and 2 Ru; C to 1 Ru; H to 1 Ru", "AlH(CH3)*": "Al to 2 Al and 2 Ru; H to 1 Ru", "CH3*": "C to 1 Al and 2 Ru"}, "along_the_path": {"before": {"eV_against_the_top_on_the_structures_mesh": -0.06, "parting_Al1–C6_Å": 2.18, "bonded": "Al to 1 Al and 2 Ru; C to 1 Ru; H to 1 Ru"}, "top": {"eV_against_the_top_on_the_structures_mesh": 0.0, "parting_Al1–C6_Å": 2.26, "bonded": "Al to 1 Al and 2 Ru; C to 1 Ru; H to 1 Ru"}, "after": {"eV_against_the_top_on_the_structures_mesh": -0.46, "parting_Al1–C6_Å": 3.03, "bonded": "Al to 2 Al and 2 Ru; C to 2 Ru; H to 1 Ru (×2)"}}, "at_the_top": {"bonds_to_the_slab_Å": {"Al1–Ru(s)": [2.48, 2.5], "Al1–Al(s)": [2.76], "C6–Ru(s)": [2.32], "H10–Ru(s)": [1.67]}, "own_bonds_Å": {"Al1–C2": 1.97, "Al1–C6": 2.26, "Al1–H10": 2.02}, "bader_charge_e": 0.44, "bader_charges_e": {"Al1": 2.0, "C2": -0.72, "C6": -0.52}, "work_function_eV": {"clean": 4.91, "with_it": 4.62}, "d_band_centre_of_the_bonded_atoms_when_clean_eV": -0.83, "largest_move_of_a_slab_atom_Å": 0.22, "wavenumbers_cm-1": "145i 13 80 90 138 160 202 216 263 281 370 557 570 626 634 672 718 1181 1208 1386 1396 1405 1416 1759 2872 2922 2950 2989 2998 3007", "structure_Å": "Al1 0.00 0.00 2.04; C2 0.90 -0.09 3.79; H3 1.93 0.28 3.69; H4 0.94 -1.12 4.19; H5 0.39 0.54 4.54; C6 -1.92 -1.13 2.40; H7 -2.77 -0.45 2.58; H8 -2.31 -2.16 2.41; H9 -1.31 -1.10 3.32; H10 0.54 1.91 1.67; Al(s) 1.38 -1.10 -0.08; Ru(s) -1.22 -1.14 0.18; Ru(s) 0.56 1.41 0.07"}}, "doubts": ["Some of these results are doubtful; see the notes after them."], "notes_on_the_results": {"doubts": ["On PET-MAD the molecule broke as it landed in 16 of 112 tries, so it probably also has a faster way to split than this one."]}, "run_times": ["a search for a fragment's poses with the learned potential PET-MAD (74 atoms): 689 s on 16 vCPUs (AMD EPYC).", "a search for a step's saddles with the learned potential PET-MAD (74 atoms): 685 s on 16 vCPUs (AMD EPYC).", "rev-vdW-DF2 search for a saddle and its ends in our DFT code, with the learned potential PET-MAD choosing the steps, 2 runs (74 atoms): 555 to 558 s each on 16 vCPUs (AMD EPYC, Intel Xeon).", "rev-vdW-DF2 relaxation of a slab in our DFT code (64 atoms): 22 s on 16 vCPUs (AMD EPYC).", "rev-vdW-DF2 single point on a slab in our DFT code, with a search for lower electronic states, 3 runs (64 to 74 atoms): 15 to 615 s each on 16 vCPUs (AMD EPYC, Intel Xeon).", "r²SCAN+rVV10 single point on a slab in our DFT code, with a search for lower electronic states, 2 runs (64 to 74 atoms): 146 to 202 s each on 16 vCPUs (Intel Xeon).", "optB88-vdW single point on a slab in our DFT code, with a search for lower electronic states, 2 runs (64 to 74 atoms): 29 to 45 s each on 16 vCPUs (AMD EPYC, Intel Xeon).", "RPBE single point on a slab in our DFT code, with a search for lower electronic states, 2 runs (64 to 74 atoms): 24 to 28 s each on 16 vCPUs (AMD EPYC).", "searches for saddles and their ends with a learned potential, and not DFT (74 atoms): 29 s on one shared H100.", "rev-vdW-DF2 force constants of an adsorbate by finite differences in our DFT code, 2 runs (74 atoms): 521 to 854 s each on 16 vCPUs (Intel Xeon)."]}